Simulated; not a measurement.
{"formula": "CsKAsP2", "space_group": "Fmmm", "property": "relaxed structure and formation energy", "method": {"name": "r²SCAN+rVV10", "program": "dft"}, "notes": ["A learned potential took the relaxation's first steps, and DFT finished it. No distortion of lower symmetry was looked for, except any that an order of spins or orbitals brings, so the crystal may be unstable against one.", "The hull is built from a list of measured and predicted phases of these elements, in the same method. Most of those were relaxed by a learned potential and then loosely by DFT, which in a few left the potential's cell as it was.", "Our list of phases has no other structure of this formula, so none was compared."], "caution": "Some of these results are doubtful; see the notes after them.", "structure": {"cell": {"a": 9.805, "b": 9.778, "c": 13.019}, "sites": [["Cs", "8h", 0, 0.2064, 0], ["K", "8f", 0.25, 0.25, 0.25], ["As", "8i", 0, 0, 0.3244], ["P", "16n", 0.197, 0, 0.4177]], "relaxed_in": "r²SCAN+rVV10", "before_relaxation": {"source": "a calculated one from the Open Quantum Materials Database", "space_group": "Fmmm", "cell": {"a": 9.841, "b": 9.94, "c": 13.596}, "sites": [["Cs", "8h", 0, 0.2129, 0], ["K", "8f", 0.25, 0.25, 0.25], ["As", "8i", 0, 0, 0.3311], ["P", "16n", 0.1998, 0, 0.4206]]}}, "values": {"formation_energy_eV_per_atom": -0.575, "energy_above_hull_meV_per_atom": 6, "cohesive_energy_eV_per_atom": 2.95, "band_gap_eV": 0.9, "gap_is_direct": true, "least_direct_gap_eV": 0.9, "density_g_per_cm3": 3.29, "volume_Å3_per_atom": 31.2, "magnetic_order": "none", "dimensions_of_bonding": 3, "is_polar": false, "nearest_neighbours_Å": {"P–P": 2.14, "As–P": 2.28, "K–P": 3.32, "Cs–P": 3.62}, "neighbours": {"Cs": "8 P (4 at 3.62 and 4 at 3.75 Å) and 2 As at 3.67 Å", "K": "4 P at 3.32 Å and 4 As at 3.59 Å", "As": "2 P at 2.28 Å (116° apart), 4 K at 3.59 Å and 2 Cs at 3.67 Å", "P": "1 P at 2.14 Å, 1 As at 2.28 Å (P–P–As 122°), 2 K at 3.32 Å and 4 Cs (2 at 3.62 and 2 at 3.75 Å)"}, "lowest_mixture_of_other_formulas": [{"formula": "KAs", "space_group": "P2_12_12_1", "share_of_atoms": 0.4, "formation_energy_eV_per_atom": -0.592, "structure_is_from": "the Materials Project"}, {"formula": "Cs3P7", "space_group": "P4_1", "share_of_atoms": 0.4, "formation_energy_eV_per_atom": -0.55, "structure_is_from": "the Materials Project"}, {"formula": "Cs2P3", "space_group": "Fmmm", "share_of_atoms": 0.2, "formation_energy_eV_per_atom": -0.621, "structure_is_from": "the Materials Project"}], "energy_above_that_mixture_meV_per_atom": 6}, "notes_on_the_results": {"notes": ["The formation energy is relative to bcc Cs, bcc K, grey As and black P (measured enthalpies usually start from red P or else from white P, which lies higher).", "No moments survive from a start with parallel spins.", "The band gap is direct, at the zone-boundary point k = (0, 1, 0). Here k is in the reciprocal axes of the conventional cell.", "At its size, the gap in r²SCAN+rVV10 is typically 20 to 40% too narrow, by our tests, and can be under half the real one."], "on_the_method": {"known_error": "On compounds with a large volume per atom in our tests, it missed measured formation enthalpies by 0.06 eV per atom and volumes by 1.7% on average. Its competing phases and elements may have used any of our builds. Put on one zero, their energies agreed within 0.13 meV per atom in nine of ten, but about one magnetic run in fifty ended in another state."}}, "run_times": {"relaxation_and_ground_state": ["The learned potential PET-MAD, first guess at the structure, which DFT may not use (10 atoms): 9 s on 4 vCPUs (AMD EPYC).", "r²SCAN+rVV10 single point, 2 runs (10 atoms): 19 s (128 k-points) and 32 s (32 k-points, spin-polarised) on 4 vCPUs (Intel Xeon).", "r²SCAN+rVV10 relaxation (10 atoms, 75 k-points, 7 steps): 16 s on 16 vCPUs (Intel Xeon).", "r²SCAN+rVV10 single point with band energies (10 atoms, 75 k-points, bands at 88 k-points): 16 s on 16 vCPUs (Intel Xeon).", "r²SCAN+rVV10 single point with band energies (10 atoms, 75 k-points, bands at 4 k-points): 14 s on 4 vCPUs (Intel Xeon).", "Together these used 13 vCPU-minutes."]}}